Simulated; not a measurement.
{"formula": "NaCrSi2O6", "space_group": "C2/c", "property": "the elastic constants, and the bulk, shear and Young's moduli", "method": {"name": "small strains, starting from the crystal as relaxed in MS2", "program": "VASP 6.6.1", "run_in": "MS2", "as_run": ["VASP strained the relaxed crystal, in MS2."], "in_general": "The cell is strained slightly along each independent direction, its atoms are relaxed, and the elastic constants are read from the stresses, in the ground state's own method and magnetic order. The moduli are Hill's means for a dense polycrystal at 0 K. They say how a perfect crystal gives at first, and nothing of when it yields or breaks. Our DFT code, VASP or ABINIT gives the forces and stresses, and our own scripts fit the constants to them. Outside our DFT code they also relax the atoms, and they correct VASP's stress for its cutoff."}, "notes": ["VASP strained the relaxed crystal, in MS2."], "structure": {"cell": {"a": 9.598, "b": 8.704, "c": 5.272, "beta": 107.66}, "sites": [["Na", "4e", 0, 0.2003, 0.25], ["Cr", "4e", 0, 0.5927, 0.25], ["Si", "8f", 0.2078, 0.0916, 0.7662], ["O", "8f", 0.1134, 0.4201, 0.1377], ["O", "8f", 0.1398, 0.2593, 0.6952], ["O", "8f", 0.1463, 0.0097, 0.9906]], "relaxed_in": "MS2", "starting_structure": "a measured one from the Crystallography Open Database"}, "values": {"bulk_modulus_in_GPa": 131, "shear_modulus_in_GPa": 78, "Young's_modulus_in_GPa": 195}, "notes_on_the_results": {"notes": ["Elastic constants in GPa (atoms relaxed under strains of about 1%, x along a and y in the plane of a and b): C₁₁ = 227, C₁₂ = 93.1, C₁₃ = 60.0, C₂₂ = 220, C₂₃ = 70.9, C₃₃ = 296, C₄₄ = 73.8, C₅₅ = 56.3, C₆₆ = 101, C₁₅ = 14.7, C₂₅ = 8.8, C₃₅ = 11.2, C₄₆ = −1.0.", "A polycrystal, by Hill's mean: bulk modulus 131 GPa, shear modulus 78.1 GPa, Young's modulus 195 GPa, Poisson's ratio 0.25."]}, "run_times": {"this_calculation": ["The learned potential PET-OMat, finite-difference Hessian to precondition DFT's relaxation, 9 runs (20 atoms): 11 to 15 s each on 4 vCPUs, summing to 2.0 min.", "VASP, MS2 relaxation in a fixed cell for the elastic constants, 5 runs (20 atoms, 90 k-points, spin-polarised): from 13 min (2 steps) to 22 min (4 steps) on 16 vCPUs, summing to 81 min.", "VASP, MS2 relaxation in a fixed cell for the elastic constants, 4 runs (20 atoms, 90 k-points, spin-polarised): from 20 min (4 steps) to 30 min (5 steps) on 32 vCPUs (AMD EPYC), summing to 1.8 h.", "Together these used 79 vCPU-hours."]}}